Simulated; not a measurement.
{"formula": "Cs2Na2P2Se6", "space_group": "C2/m", "property": "effective masses", "method": {"name": "r²SCAN+rVV10 without spin–orbit coupling or phonons, as the bare bands' conductivity masses, averaged over each edge's carriers at 300 K", "program": "The DFT code and BoltzTraP2 26.3.1", "known_error": "In our tests against HSE06 with spin–orbit coupling, r²SCAN's mean masses were 8% off for the electrons of 12 semiconductors and 13% off for the holes of nine, which were mostly too light."}, "notes": ["A carrier's mass is the harmonic mean over directions.", "The distance to the next band is the least at one k-point, among the states within 0.1 eV of the edge.", "Coordinates of k are in the reciprocal axes of the conventional cell.", "The remaining notes are on the crystal's structure and ground state.", "The gap in r²SCAN+rVV10 is typically 20 to 30% too narrow, by our tests."], "values": {"electron_mass_mₑ": 0.53, "electron_masses_by_direction_mₑ": {"along b": 0.33, "at 3° from a": 0.46, "at 3° from the normal to the ab plane": 2.2}, "electron_density_of_states_mass_mₑ": 0.66, "effective_density_of_conduction_states_at_300_K_per_cm3": 1.4e+19, "conduction_bottom_at": "zone-boundary point k = (0, 0, 0.5)", "distance_to_the_next_conduction_band_eV": 0.4, "hole_mass_mₑ": 1.1, "hole_masses_by_direction_mₑ": {"along b": 0.62, "along a": 0.99, "normal to the ab plane": 17}, "hole_density_of_states_mass_mₑ": 1.7, "effective_density_of_valence_states_at_300_K_per_cm3": 5.7e+19, "valence_top_at": "Γ", "distance_to_the_next_valence_band_eV": 0.26}, "structure": {"cell": {"a": 12.949, "b": 7.648, "c": 8.045, "beta": 98.67}, "sites": [["Cs", "4i", 0.1584, 0, 0.3628], ["Na", "4g", 0, 0.2933, 0], ["P", "4i", 0.4816, 0, 0.3559], ["Se", "4i", 0.3683, 0, 0.7404], ["Se", "8j", 0.1062, 0.2601, 0.7158]], "relaxed_in": "r²SCAN+rVV10", "starting_structure": "a calculated one from the Alexandria database"}, "ground_state": {"method": "r²SCAN+rVV10", "program": "dft", "energy_above_hull_meV_per_atom": 50, "magnetic_order": "none"}, "run_times": {"this_property": ["r²SCAN+rVV10 single point with band energies, 5 runs (12 atoms, 24 k-points): from 7 s (bands at 47 k-points) to 45 s (bands at 320 k-points) on 16 vCPUs (Intel Xeon), summing to 2.2 min.", "r²SCAN+rVV10 single point with band energies (12 atoms, 24 k-points, bands at 5 k-points): 22 s on 4 vCPUs (Intel Xeon).", "BoltzTraP2, band interpolation and Boltzmann transport (12 atoms, 5 bands, 411 irreducible k-points): 13 s on 4 vCPUs (Intel Xeon).", "Together these used 38 vCPU-minutes."]}}